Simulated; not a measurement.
{"formula": "Sr2ZnSi", "space_group": "Amm2", "property": "optical response and colour of a metal", "method": {"name": "r²SCAN", "program": "dft", "known_error": "In our tests on 21 metals, its reflectance near 633 nm missed the measured one by 4 percentage points in the median, but by 19 to 28 in copper, TiN and AuAl₂, and in an earlier test by 38 in VN."}, "notes": ["The spectrum is that of independent particles, without local fields or spin–orbit coupling. The free electrons' damping isn't calculated, but taken as 0.1 eV. The transitions between bands are smeared by 0.1 eV, and their lifetimes, which would smooth peaks and dips, are left out.", "A reflectance is a flat surface's at normal incidence, and the colour is that of its mirror reflection in daylight. They and ε are means over polarisations. The film is free-standing and has that mean ε, and the sunlight is AM1.5G. The sphere is far smaller than the wavelength, and a value for a range is a mean over photon energy. The dip is the lowest clear local minimum from 390 to 750 nm, and its place is only rough.", "These are the figures of the magnetic order that is given, and can change much with that order. The plasma energy and colour can be far off if the moments are false.", "The lowest plasmon is taken as the first energy at which ε₁ rises through zero with an ε₂ under 2, or under 5 if that zero is sharp. The strongest peak of energy loss can lie far higher. Over 8 eV ε₁ often grazes zero, so the plasmon can be many eV wide, and another zero could have counted. Its energy hasn't been tested against measurement."], "caution": "The crystal's structure or ground state is in some doubt; see the notes after the results.", "structure": {"cell": {"a": 4.333, "b": 4.674, "c": 11.742}, "sites": [["Sr", "2a", 0, 0, 0], ["Sr", "2b", 0.5, 0, 0.2812], ["Zn", "2a", 0, 0, 0.6894], ["Si", "2b", 0.5, 0, 0.5775]], "relaxed_in": "r²SCAN", "starting_structure": "a calculated one from the Alexandria database"}, "values": {"unscreened_plasma_energy_of_free_electrons_eV": 1.95, "least_unscreened_plasma_energy_over_polarisations_eV": 1.88, "polarisation_of_plasmon_and_onset": "none, as they are those of the mean ε", "lowest_plasmon_eV": 10.97, "interband_onset_eV": null, "reflectance_percent": {"450 nm": 39, "550 nm": 37, "633 nm": 43, "650 nm": 44}, "permittivity_at_633_nm": {"ε1": 0.84, "ε2": 11}, "dip_in_reflectance": {"wavelength_nm": 400, "reflectance_percent": 37}, "interband_ε2": {"0.5 eV": 16, "0.75 eV": 22, "1 eV": 18, "1.25 eV": 17, "1.5 eV": 20, "2 eV": 10, "3 eV": 8.5, "5 eV": 5.6}, "colour_CIELAB": {"L*": 69, "a*": 4, "b*": 0, "C*": 4}, "sunlight_absorbed_by_an_opaque_piece_percent": 56, "daylight_through_a_10_nm_film_percent": 42, "width_of_hyperbolic_range_eV": 0.0, "absorption_of_a_small_sphere_in_water_um2_per_um3": {"400 to 700 nm": 21, "700 to 1350 nm": 6.9}, "mean_interband_ε2_from_800_to_2500_nm": 19}, "ground_state": {"method": "r²SCAN", "program": "dft", "energy_above_hull_meV_per_atom": 46, "magnetic_order": "ferromagnetic", "kind_of_order_is_decided_in_this_method": false}, "notes_on_the_results": {"notes": ["The free electrons' plasma energy is 1.95 eV (1.9 along a, 1.9 along b and 2.0 along c). The mean ε₁ first rises through zero at 0.33 eV, but with an ε₂ of 19 that is too damped to count as a plasmon. The lowest zero that is sharp, or has little loss, is the plasmon at 10.97 eV.", "Up to 8 eV, the mean ε₂ of the transitions between bands has a local peak of 22 at 0.8 eV. It is already over 1 at 0.3 eV, the lowest energy that is looked at, so no onset is given. A clear window, in which it stays under 1 just above the plasmon, is looked for only where the plasmon lies under 5 eV.", "At 633 nm, by axis, ε is −4.5 + 12i along a, 3.2 + 8.0i along b and 3.8 + 12i along c. Depending on the polarisation, it reflects 54% along a, 33% along b and 41% along c, a contrast of 21 points.", "The absorption of a small sphere of it in water has no strong, clear peak between 0.5 and 5 eV, but rises to 82 μm² per μm³ by 5 eV. The sphere's plasmon needs ε₁ near −3.5 and a small ε₂.", "From 3.10 eV to 5.04 eV, ε₁ is negative for one polarisation and positive for another, and that is the widest of several such stretches. But to count as hyperbolic it has to be larger in size than ε₂ in both, and no such range is 0.05 eV wide. Within that stretch it comes nearest at 3.36 eV, where ε is −5.3 + 9.3i along a, 3.5 + 6.3i along b and 0.94 + 7.8i along c.", "The remaining notes are on the crystal's structure and ground state.", "Another structure of this formula, one from Alexandria in space group P2_1/m, lies 17 meV per atom below the crystal.", "The magnetic order is undecided, since no order with opposed spins was tried. DFT often gives a metal weak moments that the real one lacks, so this one's may not be real."]}, "run_times": {"this_property": ["r²SCAN single point with independent-particle optics (4 atoms, 1,760 k-points, 880-point k-mesh for the optics, 62 bands, k·p interpolation between the k-points, spin-polarised): 56 s on 16 vCPUs (Intel Xeon)."]}}